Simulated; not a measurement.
{"formula": "CdInPS", "space_group": "R3m", "property": "a calculation that gave no result", "of": {"calculation": "a switching path"}, "method": {"name": "a switching path, for the crystal as relaxed in r²SCAN+rVV10", "program": "The DFT code for the ground state"}, "notes": ["The remaining notes are on the crystal's structure and ground state.", "The gap in r²SCAN+rVV10 is typically 20 to 30% too narrow, by our tests."], "structure": {"cell": {"a": 4.148, "c": 20.371}, "sites": [["Cd", "3a", 0, 0, 0], ["In", "3a", 0, 0, 0.4966], ["P", "3a", 0, 0, 0.1242], ["S", "3a", 0, 0, 0.6208]], "relaxed_in": "r²SCAN+rVV10", "starting_structure": "a calculated one, made by putting other elements into a structure from the Materials Project or the Crystallography Open Database and relaxing it with the learned potential PET-OMat"}, "ground_state": {"method": "r²SCAN+rVV10", "program": "dft", "energy_above_hull_meV_per_atom": 12, "magnetic_order": "none"}, "notes_on_the_results": {"notes": ["The polarisation would be the change from a reference, a non-polar structure halfway to the reversed crystal, and each one that DFT was given couldn't be relaxed, or changed too far as it relaxed. The search found only far references, which take a large shear, or a shift of over 1.2 Å for some atom or 0.56 Å as a root mean square. A real crystal may well not switch by so long a route."]}, "run_times": {"this_calculation": ["r²SCAN+rVV10 relaxation (4 atoms, 98 k-points, 13 steps): 31 s on 4 vCPUs (Intel Xeon).", "r²SCAN+rVV10 relaxation, 2 runs (4 atoms): 6 s (500 k-points, 5 steps) and 6 s (2,592 k-points, 4 steps) on 16 vCPUs (AMD EPYC).", "Together these used 5.3 vCPU-minutes."]}}